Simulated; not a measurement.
{"material": "KTa₀.₂₅Nb₀.₇₅O₃/LaAl₀.₂₅Sc₀.₇₅O₃ on SrTiO₃(001)", "family": "junctions of perovskite oxides", "design": {"substrate": "SrTiO3", "face": "001", "first": "KTa0.25Nb0.75O3", "second": "LaAl0.25Sc0.75O3"}, "junction": "KTa₀.₂₅Nb₀.₇₅O₃/LaAl₀.₂₅Sc₀.₇₅O₃ on SrTiO₃(001)", "structure": "perovskite", "substrate": "SrTiO₃", "face": "(001)", "method": {"program": "dft", "version": "0.2.0 for most permittivities and relaxations of superlattices", "settings": "PAW at 520 eV. Each layer is relaxed in r²SCAN as a strained bulk crystal. Its band edges are those of a dielectric-dependent hybrid, which is PBE0 with its share of exact exchange set once to the inverse of the layer's electronic permittivity in r²SCAN. r²SCAN adds the shifts from a finer k-mesh and from spin–orbit coupling. The potentials at the atoms of an r²SCAN superlattice line up the two layers, whose middles are held while the interfaces relax, and the barriers are the mean of its two interfaces'."}, "check_against_measurements": {"summary": "The barrier for holes was compared with five measured junctions (Schafranek et al., 2011; Treske et al., 2015; Baniecki et al., 2017; Kim et al., 2019; Hoffmann et al., 2026), which are too few for a verdict. Two of the five are photoemission values that their authors think 0.3 and 0.4 eV too small, and two more junctions were left out since laboratories disagree. Its mean error was 0.58 eV in a value, more than the measured values' mean size of 0.34 eV, and 0.43 eV in a change between two junctions, which beats predicting no change (0.73 eV) only through one of the five. Two barriers calculated as 1.1 eV were measured as 0.16 and 0.30 eV, and one calculated as −0.54 eV as 0.15 eV. HSE06, which hadn't been chosen beforehand, did better on the same five, with 0.37 eV in a value and 0.16 eV in a change. The barrier for electrons did worse than predicting no change, with a mean error of 1.2 eV on six junctions, whose values were derived from valence offsets and gaps, or from tunnelling fits that their authors call underestimates (Kim et al., 2017 and 2019; Cho et al., 2021). Alloys and the gaps are unchecked.", "properties": {"barrier for holes": {"bar": "missed, with too few cases, an error in a change of 0.43 eV, against a bar of 0.35 and 0.73 for predicting no change, and an error in a value of 0.58 eV, against a bar of 0.17", "least_change_taken_as_resolved": "0.75 eV"}}, "failed": {"barrier for electrons": "an error in a change of 0.83 eV, against a bar of 0.13 and 0.27 for predicting no change"}}, "warnings": "An alloy is one small ordered cell, the interfaces are undoped, and the atoms don't vibrate. Whether a layer could be grown, or would relax its strain, separate or take another structure, is untested. Each bulk layer keeps a centre of inversion, so a ferroelectric is calculated unpolarised. The superlattice's free planes can polarise. In five junctions with a titanate, barring their moves in the plane changed the r²SCAN line-up by up to 0.05 eV. Relaxed in the DFT code's r²SCAN, eleven alloys' lattice constants lay from 0.1% below to 0.8% above the interpolated ones, so an alloy's strains can be out by that much. Two B cations in equal amounts are in rock-salt order, whose gap may be far from a random alloy's. The layers share an AO plane at one interface and a BO₂ plane at the other, and the barriers are the mean of the two. Those planes leave no charge even where the cations' valences differ, so any electron gas is left out.", "definitions": "The barrier for electrons is the second layer's conduction edge less the first's, and that for holes is the first's valence edge less the second's. Of the four methods, the last is the result, and the only one that the check against measurements speaks of. The substrate only sets the lattice in the plane. Strain is positive under tension, against a lattice that in an alloy is interpolated linearly between calculated ones.", "barriers_from_the_first_layer_into_the_second_eV": {"r²SCAN": {"electrons": 2.833, "holes": -0.327}, "HSE06": {"electrons": 3.225, "holes": -0.311}, "dielectric-dependent hybrid": {"electrons": 3.265, "holes": -0.12}, "that hybrid with spin–orbit coupling": {"electrons": 3.292, "holes": -0.122}}, "calculated_alignment": "staggered (type II)", "layers": [{"material": "KTa₀.₂₅Nb₀.₇₅O₃", "is_an_ordered_model_of_an_alloy": true, "strains_along_the_cell_vectors_in_the_plane_percent": [-2.21, -2.21], "principal_strains_in_the_plane_percent": [-2.21, -2.21], "strain_along_the_growth_percent": 0.89, "mean_bonds_A": {"Ta–O": 1.973, "Nb–O": 1.974}, "mean_B_O_B_angles_degrees": {"in the plane": 180.0, "across the plane": 180.0}, "electronic_permittivity_r2scan": 5.43, "share_of_exact_exchange": 0.184, "orbitals_of_the_edges_r2scan": {"valence": {"O 2p": 0.999}, "conduction": {"Ta 5d": 0.012, "Nb 4d": 0.988}}, "gap_eV": {"r²SCAN": 2.067, "HSE06": 2.957, "dielectric-dependent hybrid": 3.143, "that hybrid with spin–orbit coupling": 3.118}, "structure_before_relaxing_A": {"symbols": ["O", "O", "O", "O", "O", "O", "O", "O", "O", "O", "O", "O", "Ta", "Nb", "Nb", "Nb", "K", "K", "K", "K"], "cell": [[5.524, 0.0, 0.0], [0.0, 5.524, 0.0], [0.0, 0.0, 8.096982]], "positions": [[1.2429, 1.5191, -0.202422], [4.0049, 1.2429, 0.202422], [1.5191, 4.2811, -0.202422], [4.2811, 4.0049, 0.202422], [0.276204, 0.0, 2.024245], [2.485796, 2.762, 2.024245], [1.2429, 1.5191, 4.250913], [4.0049, 1.2429, 3.846069], [1.5191, 4.2811, 4.250913], [4.2811, 4.0049, 3.846069], [-0.276204, 0.0, 6.072736], [3.038204, 2.762, 6.072736], [0.0, 0.0, 0.0], [2.762, 2.762, 0.0], [0.0, 0.0, 4.048491], [2.762, 2.762, 4.048491], [2.762, 0.0, 2.024245], [0.0, 2.762, 2.024245], [2.762, 0.0, 6.072736], [0.0, 2.762, 6.072736]]}, "structure_after_relaxing_A": {"symbols": ["O", "O", "O", "O", "O", "O", "O", "O", "O", "O", "O", "O", "Ta", "Nb", "Nb", "Nb", "K", "K", "K", "K"], "cell": [[5.524, 0.0, 0.0], [0.0, 5.524, 0.0], [-1.6e-05, -1.5e-05, 8.059906]], "positions": [[1.381105, 1.381789, 8.059885], [4.142201, 1.381126, 2.7e-05], [1.381783, 4.142859, 8.059879], [4.142879, 4.142196, 2.1e-05], [4e-05, 1e-06, 2.010601], [2.761947, 2.761992, 2.017287], [1.379913, 1.380607, 4.029972], [4.143381, 1.379917, 4.02993], [1.380603, 4.144068, 4.029976], [4.144071, 4.143378, 4.029933], [5.523944, -1.6e-05, 6.049305], [2.762037, 2.761993, 6.042619], [-0.0, 0.0, -0.0], [2.762, 2.762, -0.0], [-8e-06, -8e-06, 4.029953], [2.761992, 2.761992, 4.029953], [2.762004, -1.4e-05, 2.017676], [-1.6e-05, 2.761997, 2.017677], [2.76198, -1e-06, 6.04223], [0.0, 2.761988, 6.042229]]}}, {"material": "LaAl₀.₂₅Sc₀.₇₅O₃", "is_an_ordered_model_of_an_alloy": true, "strains_along_the_cell_vectors_in_the_plane_percent": [-2.06, -2.06], "principal_strains_in_the_plane_percent": [-2.06, -2.06], "strain_along_the_growth_percent": 2.03, "mean_bonds_A": {"Al–O": 1.935, "Sc–O": 2.071}, "mean_B_O_B_angles_degrees": {"in the plane": 152.2, "across the plane": 155.3}, "electronic_permittivity_r2scan": 4.61, "share_of_exact_exchange": 0.217, "orbitals_of_the_edges_r2scan": {"valence": {"O 2p": 0.97, "Sc 3p": 0.005, "La 5p": 0.009, "La 5d": 0.01, "La 4f": 0.006}, "conduction": {"O 2p": 0.04, "Sc 3d": 0.551, "La 5d": 0.166, "La 4f": 0.24}}, "gap_eV": {"r²SCAN": 4.573, "HSE06": 5.872, "dielectric-dependent hybrid": 6.288, "that hybrid with spin–orbit coupling": 6.288}, "structure_before_relaxing_A": {"symbols": ["O", "O", "O", "O", "O", "O", "O", "O", "O", "O", "O", "O", "Al", "Sc", "Sc", "Sc", "La", "La", "La", "La"], "cell": [[5.524, 0.0, 0.0], [0.0, 5.524, 0.0], [0.0, 0.0, 8.077089]], "positions": [[1.2429, 1.5191, -0.201906], [4.0049, 1.2429, 0.201906], [1.5191, 4.2811, -0.201906], [4.2811, 4.0049, 0.201906], [0.276229, 0.0, 2.019272], [2.485771, 2.762, 2.019272], [1.2429, 1.5191, 4.24045], [4.0049, 1.2429, 3.836638], [1.5191, 4.2811, 4.24045], [4.2811, 4.0049, 3.836638], [-0.276229, 0.0, 6.057817], [3.038229, 2.762, 6.057817], [0.0, 0.0, 0.0], [2.762, 2.762, 0.0], [0.0, 0.0, 4.038544], [2.762, 2.762, 4.038544], [2.762, 0.0, 2.019272], [0.0, 2.762, 2.019272], [2.762, 0.0, 6.057817], [0.0, 2.762, 6.057817]]}, "structure_after_relaxing_A": {"symbols": ["O", "O", "O", "O", "O", "O", "O", "O", "O", "O", "O", "O", "Al", "Sc", "Sc", "Sc", "La", "La", "La", "La"], "cell": [[5.524, 0.0, 0.0], [0.0, 5.524, 0.0], [0.032556, 0.026414, 8.139191]], "positions": [[1.194617, 1.503648, 7.813342], [4.063077, 1.171045, 0.327018], [1.49348, 4.379369, 7.812172], [4.361939, 4.046766, 0.325849], [0.443885, 0.093192, 1.944661], [2.332734, 2.862204, 2.022139], [1.086964, 1.703028, 4.439573], [3.851576, 1.081355, 3.68988], [1.704981, 4.469059, 4.449311], [4.469593, 3.847386, 3.699618], [5.112671, -0.066778, 6.19453], [3.223822, 2.68821, 6.117051], [-0.0, -0.0, -0.0], [2.762, 2.762, -0.0], [0.016278, 0.013207, 4.069595], [2.778278, 2.775207, 4.069595], [2.816431, -0.147426, 1.981246], [-0.031949, 2.597366, 1.976194], [2.740126, 0.17384, 6.157945], [0.064505, 2.953048, 6.162997]]}}], "superlattice": {"thicknesses_A": {"KTa₀.₂₅Nb₀.₇₅O₃": 22.2, "LaAl₀.₂₅Sc₀.₇₅O₃": 26.5}, "atoms_held": [1, 3, 6, 8, 11, 14, 17, 20, 23, 26, 29, 31, 34, 36, 39, 42, 45, 48, 51, 53, 56, 59, 63, 66, 70, 73, 76, 79, 82, 85, 89, 92, 95, 98, 102, 105, 108, 111, 115, 118], "structure_before_relaxing_A": {"symbols": ["O", "O", "O", "O", "O", "O", "O", "O", "O", "O", "O", "O", "O", "O", "O", "O", "O", "O", "O", "O", "O", "O", "O", "O", "O", "O", "O", "O", "O", "O", "O", "O", "O", "Ta", "Ta", "Ta", "Nb", "Nb", "Nb", "Nb", "Nb", "Nb", "Nb", "Nb", "K", "K", "K", "K", "K", "K", "K", "K", "K", "K", "K", "O", "O", "O", "O", "O", "O", "O", "O", "O", "O", "O", "O", "O", "O", "O", "O", "O", "O", "O", "O", "O", "O", "O", "O", "O", "O", "O", "O", "O", "O", "O", "O", "O", "O", "O", "O", "O", "O", "O", "Al", "Al", "Al", "Sc", "Sc", "Sc", "Sc", "Sc", "Sc", "Sc", "Sc", "Sc", "Sc", "La", "La", "La", "La", "La", "La", "La", "La", "La", "La", "La", "La", "La"], "cell": [[5.524, 0.0, 0.0], [0.0, 5.524, 0.0], [0.105763, 0.085804, 48.617112]], "positions": [[1.486884, 1.467608, 48.617091], [1.381105, 1.381789, 8.059885], [1.381089, 1.381774, 16.119791], [4.142185, 1.381111, 8.059933], [4.142169, 1.381096, 16.119839], [1.487562, 4.228678, 48.617085], [1.381783, 4.142859, 8.059879], [1.381767, 4.142844, 16.119785], [4.142863, 4.142181, 8.059927], [4.142847, 4.142166, 16.119833], [5.52404, 5.524001, 2.010601], [5.524024, 5.523986, 10.070507], [5.524008, 5.523971, 18.130413], [2.761947, 2.761992, 2.017287], [2.761931, 2.761977, 10.077193], [2.761915, 2.761962, 18.137099], [1.379913, 1.380607, 4.029972], [1.379897, 1.380592, 12.089878], [1.379881, 1.380577, 20.149784], [4.143381, 1.379917, 4.02993], [4.143365, 1.379902, 12.089836], [4.143349, 1.379887, 20.149742], [1.380603, 4.144068, 4.029976], [1.380587, 4.144053, 12.089882], [1.380571, 4.144038, 20.149788], [4.144071, 4.143378, 4.029933], [4.144055, 4.143363, 12.089839], [4.144039, 4.143348, 20.149745], [5.523944, 5.523984, 6.049305], [5.523928, 5.523969, 14.109211], [2.762037, 2.761993, 6.042619], [2.762021, 2.761978, 14.102525], [2.762005, 2.761963, 22.162431], [0.0, 0.0, 0.0], [5.523984, 5.523985, 8.059906], [5.523968, 5.52397, 16.119812], [2.761984, 2.761985, 8.059906], [2.761968, 2.76197, 16.119812], [5.523992, 5.523992, 4.029953], [5.523976, 5.523977, 12.089859], [5.52396, 5.523962, 20.149765], [2.761992, 2.761992, 4.029953], [2.761976, 2.761977, 12.089859], [2.76196, 2.761962, 20.149765], [2.762004, 5.523986, 2.017676], [2.761988, 5.523971, 10.077582], [2.761972, 5.523956, 18.137488], [5.523984, 2.761997, 2.017677], [5.523968, 2.761982, 10.077583], [5.523952, 2.761967, 18.137489], [2.76198, 5.523999, 6.04223], [2.761964, 5.523984, 14.102136], [5.524, 2.761988, 6.042229], [5.523984, 2.761973, 14.102135], [5.523968, 2.761958, 22.162041], [1.170156, 1.483796, 23.87369], [1.202712, 1.51021, 32.012881], [1.235268, 1.536624, 40.152072], [4.071172, 1.177607, 24.526557], [4.103728, 1.204021, 32.665748], [4.136284, 1.230435, 40.804939], [4.063077, 1.171045, 0.327018], [1.469019, 4.359517, 23.87252], [1.501575, 4.385931, 32.011711], [1.534131, 4.412345, 40.150902], [4.370034, 4.053328, 24.525388], [4.40259, 4.079742, 32.664579], [4.435146, 4.106156, 40.80377], [4.361939, 4.046766, 0.325849], [0.45198, 0.099754, 26.1442], [0.484536, 0.126168, 34.283391], [0.517092, 0.152582, 42.422582], [2.340829, 2.868766, 26.221678], [2.373385, 2.89518, 34.360869], [2.405941, 2.921594, 42.50006], [1.095059, 1.70959, 28.639112], [1.127615, 1.736004, 36.778303], [1.160171, 1.762418, 44.917494], [3.859671, 1.087917, 27.889419], [3.892227, 1.114331, 36.02861], [3.924783, 1.140745, 44.167801], [1.713076, 4.475621, 28.64885], [1.745632, 4.502035, 36.788041], [1.778188, 4.528449, 44.927232], [4.477688, 3.853948, 27.899157], [4.510244, 3.880362, 36.038348], [4.5428, 3.906776, 44.177539], [5.08821, 5.43737, 22.254878], [5.120766, 5.463784, 30.394069], [5.153322, 5.490198, 38.53326], [5.185878, 5.516612, 46.672451], [3.231917, 2.694772, 30.31659], [3.264473, 2.721186, 38.455781], [3.297029, 2.7476, 46.594972], [5.532095, 5.530562, 24.199539], [5.564651, 5.556976, 32.33873], [5.597207, 5.58339, 40.477921], [2.770095, 2.768562, 24.199539], [2.802651, 2.794976, 32.33873], [2.835207, 2.82139, 40.477921], [2.762, 2.762, 0.0], [5.548373, 5.543769, 28.269134], [5.580929, 5.570183, 36.408325], [5.613485, 5.596597, 44.547516], [2.786373, 2.781769, 28.269134], [2.818929, 2.808183, 36.408325], [2.851485, 2.834597, 44.547516], [2.824526, 5.383136, 26.180785], [2.857082, 5.40955, 34.319976], [2.889638, 5.435964, 42.459167], [5.500146, 2.603928, 26.175733], [5.532702, 2.630342, 34.314924], [5.565258, 2.656756, 42.454115], [2.715665, 0.153988, 22.218293], [2.748221, 0.180402, 30.357484], [2.780777, 0.206816, 38.496675], [2.813333, 0.23323, 46.635866], [0.0726, 2.95961, 30.362536], [0.105156, 2.986024, 38.501727], [0.137712, 3.012438, 46.640918]]}, "structure_after_relaxing_A": {"symbols": ["O", "O", "O", "O", "O", "O", "O", "O", "O", "O", "O", "O", "O", "O", "O", "O", "O", "O", "O", "O", "O", "O", "O", "O", "O", "O", "O", "O", "O", "O", "O", "O", "O", "Ta", "Ta", "Ta", "Nb", "Nb", "Nb", "Nb", "Nb", "Nb", "Nb", "Nb", "K", "K", "K", "K", "K", "K", "K", "K", "K", "K", "K", "O", "O", "O", "O", "O", "O", "O", "O", "O", "O", "O", "O", "O", "O", "O", "O", "O", "O", "O", "O", "O", "O", "O", "O", "O", "O", "O", "O", "O", "O", "O", "O", "O", "O", "O", "O", "O", "O", "O", "Al", "Al", "Al", "Sc", "Sc", "Sc", "Sc", "Sc", "Sc", "Sc", "Sc", "Sc", "Sc", "La", "La", "La", "La", "La", "La", "La", "La", "La", "La", "La", "La", "La"], "cell": [[5.524, 0.0, 0.0], [0.0, 5.524, 0.0], [0.105763, 0.085804, 48.617112]], "positions": [[1.2757, 1.584773, 48.210789], [1.381105, 1.381789, 8.059885], [1.390566, 1.370547, 16.107514], [4.142185, 1.381111, 8.059933], [4.147786, 1.390115, 16.136899], [1.600209, 4.429998, 48.197785], [1.381783, 4.142859, 8.059879], [1.372067, 4.127369, 16.111485], [4.142863, 4.142181, 8.059927], [4.128833, 4.145206, 16.128892], [5.645281, 5.530675, 1.983752], [5.524024, 5.523986, 10.070507], [5.553088, 5.514678, 18.131468], [2.659408, 2.766776, 2.108419], [2.761931, 2.761977, 10.077193], [2.71775, 2.760596, 18.151441], [1.352272, 1.384802, 4.09316], [1.379897, 1.380592, 12.089878], [1.240711, 1.490866, 20.23988], [4.14019, 1.370045, 4.013954], [4.143365, 1.379902, 12.089836], [3.916723, 1.135278, 20.142429], [1.354421, 4.140164, 4.090442], [1.380587, 4.144053, 12.089882], [1.587235, 4.328927, 20.345998], [4.125172, 4.171402, 4.015504], [4.144055, 4.143363, 12.089839], [4.33413, 3.940164, 20.097192], [5.504998, 5.523327, 6.058455], [5.523928, 5.523969, 14.109211], [2.77293, 2.763518, 6.075859], [2.762021, 2.761978, 14.102525], [2.915853, 2.684151, 22.086544], [-0.046373, 0.008581, 0.069831], [5.523984, 5.523985, 8.059906], [5.522385, 5.518612, 16.144178], [2.761984, 2.761985, 8.059906], [2.756738, 2.757692, 16.092814], [5.569731, 5.501657, 4.10448], [5.523976, 5.523977, 12.089859], [5.498696, 5.571338, 20.221612], [2.796153, 2.738076, 4.004469], [2.761976, 2.761977, 12.089859], [2.792224, 2.813042, 20.137253], [2.783235, 5.498889, 2.057401], [2.761988, 5.523971, 10.077582], [2.747763, 5.520388, 18.107118], [5.509026, 2.740042, 2.056351], [5.523968, 2.761982, 10.077583], [5.529277, 2.749337, 18.103823], [2.77155, 5.519168, 6.060671], [2.761964, 5.523984, 14.102136], [5.528594, 2.75621, 6.062518], [5.523984, 2.761973, 14.102135], [5.563414, 2.801357, 22.311386], [1.39833, 1.299595, 24.038601], [1.202712, 1.51021, 32.012881], [1.240999, 1.530798, 40.140354], [4.198, 1.255559, 24.431203], [4.103728, 1.204021, 32.665748], [4.139819, 1.241884, 40.779452], [3.958636, 1.143233, 0.012867], [1.461229, 4.306723, 24.008555], [1.501575, 4.385931, 32.011711], [1.523429, 4.405849, 40.137552], [4.285156, 4.191901, 24.454097], [4.40259, 4.079742, 32.664579], [4.420694, 4.11731, 40.77952], [4.386019, 3.952649, 0.007002], [0.399986, 0.080418, 26.184163], [0.484536, 0.126168, 34.283391], [0.497097, 0.144887, 42.368632], [2.399881, 2.864709, 26.221775], [2.373385, 2.89518, 34.360869], [2.411051, 2.925107, 42.459135], [1.092601, 1.728594, 28.612864], [1.127615, 1.736004, 36.778303], [1.135193, 1.781233, 44.801235], [3.830042, 1.062918, 27.92976], [3.892227, 1.114331, 36.02861], [3.907123, 1.129602, 44.14206], [1.729483, 4.492441, 28.631037], [1.745632, 4.502035, 36.788041], [1.799727, 4.559189, 44.805521], [4.523542, 3.823216, 27.90493], [4.510244, 3.880362, 36.038348], [4.559818, 3.886058, 44.163441], [5.317149, 5.526941, 22.143111], [5.127428, 5.466375, 30.396509], [5.153322, 5.490198, 38.53326], [5.243008, 5.536461, 46.544268], [3.23141, 2.704985, 30.317773], [3.264473, 2.721186, 38.455781], [3.22875, 2.751511, 46.529397], [5.602561, 5.521851, 24.285821], [5.564651, 5.556976, 32.33873], [5.589363, 5.585676, 40.44893], [2.785254, 2.774013, 24.195675], [2.802651, 2.794976, 32.33873], [2.835616, 2.823743, 40.454133], [2.751494, 2.784152, 0.028616], [5.543234, 5.557564, 28.276894], [5.580929, 5.570183, 36.408325], [5.621789, 5.596947, 44.447008], [2.80372, 2.7959, 28.267908], [2.818929, 2.808183, 36.408325], [2.839135, 2.84204, 44.494126], [2.809942, 5.445676, 26.166508], [2.857082, 5.40955, 34.319976], [2.875679, 5.441957, 42.41562], [5.539938, 2.678468, 26.130339], [5.532702, 2.630342, 34.314924], [5.570869, 2.665737, 42.410685], [2.763332, 0.077289, 22.42784], [2.750505, 0.187314, 30.350367], [2.780777, 0.206816, 38.496675], [2.831782, 0.252508, 46.529087], [0.078555, 2.964196, 30.351578], [0.105156, 2.986024, 38.501727], [0.085226, 2.998188, 46.52964]]}}, "run_times": ["r²SCAN relaxation of a strained layer in the DFT code, 4 runs (20 atoms): 26 to 103 s each on 16 vCPUs (AMD EPYC, Intel Xeon).", "r²SCAN bands and permittivity of a strained layer in the DFT code, 2 runs (20 atoms): 78 to 115 s each on 16 vCPUs (AMD EPYC, Intel Xeon).", "r²SCAN, HSE06, dielectric-dependent hybrid and spin–orbit levels of a strained layer in the DFT code, 2 runs (20 atoms): 208 to 298 s each on 16 vCPUs (Intel Xeon).", "r²SCAN relaxation of the superlattice (120 atoms): 620 s on 16 vCPUs (AMD EPYC)."]}